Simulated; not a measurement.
{"formula": "La2Mg2Rh4B", "space_group": "I4/mmm", "property": "electric field gradients and quadrupole couplings", "method": {"name": "r²SCAN", "program": "dft", "known_error": "In our tests on 74 crystals, 83 quadrupole couplings of various elements lay typically 10% from the measured ones, and within 25% four times in five, though small ones can be far off."}, "notes": ["The gradients are for atoms at rest. Vzz is the tensor's principal value of largest size. A coupling is the size of eQVzz/h, for the isotope's tabulated quadrupole moment Q (Stone, IAEA, INDC(NDS)-0833, 2021)."], "caution": "Some of these results are doubtful; see the notes after them.", "values": {"sites": {"La": {"Vzz_1e21_V_per_m2": -7.67, "asymmetry": 0.0, "isotope": "139La", "quadrupole_coupling_size_MHz": 38.2, "highest_NQR_line_MHz": 8.19}, "Mg": {"Vzz_1e21_V_per_m2": -0.4, "asymmetry": 0.0, "isotope": "25Mg", "quadrupole_coupling_size_MHz": 1.9, "highest_NQR_line_MHz": 0.571}, "Rh": {"Vzz_1e21_V_per_m2": -6.11, "asymmetry": 0.94}, "B": {"Vzz_1e21_V_per_m2": 1.6, "asymmetry": 0.0, "Vzz_axis": "along c", "isotope": "11B", "quadrupole_coupling_size_MHz": 1.57, "highest_NQR_line_MHz": 0.783}}}, "structure": {"cell": {"a": 6.387, "c": 7.934}, "sites": [["La", "4d", 0, 0.5, 0.25], ["Mg", "4e", 0, 0, 0.3143], ["Rh", "8h", 0.2332, 0.2332, 0], ["B", "2a", 0, 0, 0]], "relaxed_in": "r²SCAN", "starting_structure": "a calculated one from the Alexandria database"}, "ground_state": {"method": "r²SCAN", "program": "dft", "energy_above_hull_meV_per_atom": 94, "magnetic_order": "none"}, "notes_on_the_results": {"notes": ["By Löwdin's projections, B's p orbital along the axis of Vzz holds 0.84 electrons, and the two across it 0.92 each on average. These counts move charge from anions to cations, so they compare only between sites with like neighbours, and to about 0.03 electron. In our tests an imbalance of under 0.2 electron followed the gradient poorly.", "At La, Mg and Rh, a coarser mesh of k-points may change the gradient by up to a quarter, or by 0.04 × 10²¹ V/m² where it is small.", "Where the asymmetry is near 1, Vzz's sign and axis say little."]}, "run_times": {"this_property": ["r²SCAN single point with electric field gradients (9 atoms, 14×14×14 k-mesh): 9 s on 16 vCPUs (AMD EPYC).", "r²SCAN single point with electric field gradients (9 atoms, 1,152 k-points): 22 s on 4 vCPUs (AMD EPYC).", "r²SCAN single point (9 atoms, 8×8×8 k-mesh): 17 s on 4 vCPUs (AMD EPYC).", "Together these used 5.0 vCPU-minutes."]}}